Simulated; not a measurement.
{"formula": "GdAl0.375Ga0.625O3", "space_group": "Pnma", "property": "random alloy", "of": {"alloy": "GdAl1-xGaxO3", "x": 0.625}, "method": {"name": "r²SCAN on a special quasirandom cell of 80 atoms, at 0 K and without the entropy of mixing; the gap is HSE06's without spin–orbit coupling, from that cell's highest filled level to its lowest empty one", "program": "The DFT code, and icet 4.0 for the arrangement"}, "notes": ["The gap is that of one small arrangement, whose outermost levels may lie on a few atoms, so it can differ in a larger cell.", "r²SCAN can choose the wrong magnetic order for an end member, or give one to a crystal that really has none.", "The distances are means over each shared site's 6 nearest atoms.", "Our list of phases has no other structure of this formula, so none was compared."], "values": {"band_gap_eV": 6.36, "mixing_energy_meV_per_atom": 5.9, "interaction_parameter_eV_per_shared_site": 0.126, "formation_energy_eV_per_atom": -3.173, "net_spin_moment_μB_per_atom": 0.0, "mean_sizes_of_spin_moments_in_atomic_spheres_μB": {"Gd": 6.86}, "density_g_per_cm3": 7.88, "volume_Å3_per_atom": 10.91, "volume_above_vegards_law_percent": 0.2, "mean_nearest_neighbour_distances_Å": {"Al–O": 1.92, "Ga–O": 1.98}}, "structure": {"cell": {"a": 5.457, "b": 7.553, "c": 5.296}, "sites": [["Gd", "4c", 0.054, 0.25, 0.4871], [{"Al": 0.375, "Ga": 0.625}, "4a", 0, 0, 0], ["O", "4c", 0.476, 0.25, 0.5884], ["O", "8d", 0.2051, 0.5466, 0.7048]], "relaxed_in": "r²SCAN", "starting_structure": "one between the relaxed GdAlO3 and GdGaO3, both begun in the structure of GdAlO3, which is a measured one from the Crystallography Open Database"}, "ground_state": {"method": "r²SCAN", "program": "dft", "energy_above_hull_meV_per_atom": 21}, "notes_on_the_results": {"notes": ["Among measured and predicted phases the hull is of Gd3Ga5O12 (Ia-3d), GdAlO3 (Pnma) and Gd3GaO6 (Cmc2_1), and lies 15 meV per atom below the end members in this structure, from which the mixing energy is taken.", "The cell's spins were started in the antiferromagnetic order that was found for GdGaO3. No other start was tried, so a lower state may exist, and a real alloy's spins may be disordered. The mixing energy is taken from each end member's own lowest state, which for GdAlO3 is antiferromagnetic.", "The structure is the supercell's average, in GdAlO3's symmetry, and the atoms lie up to 0.06 Å from its sites. A learned potential took the relaxation's first steps, and DFT finished it.", "The formation energy is relative to ferromagnetic hcp Gd, fcc Al, α-Ga and O₂ molecules."], "on_the_method": {"known_error": "In our tests on 19 crystals other than halides to which it gave over 6 eV, HSE06 missed the measured gap, mostly an edge of absorption, by 0.65 eV on average, and was usually too narrow."}}, "run_times": {"this_property": ["r²SCAN single point, 23 runs (20 atoms, spin-polarised): from 13 s (54 k-points, light settings) to 69 s (200 k-points) on 4 vCPUs, summing to 8.6 min.", "r²SCAN single point, 22 runs (spin-polarised): from 7 s (40 atoms, 3×3×3 k-mesh, light settings) to 3.7 min (80 atoms, 48 k-points) on 16 vCPUs (AMD EPYC), summing to 9.0 min.", "r²SCAN relaxation, 4 runs (spin-polarised): from 8 s (20 atoms, 54 k-points, 6 steps) to 3.8 min (80 atoms, 3×3×3 k-mesh, 4 steps) on 16 vCPUs (AMD EPYC), summing to 4.5 min.", "r²SCAN single point with band energies, 5 runs (spin-polarised): from 32 s (20 atoms, 200 k-points, bands at 81 k-points) to 6.2 min (80 atoms, 48 k-points, bands at 37 k-points) on 16 vCPUs (AMD EPYC), summing to 13 min.", "r²SCAN single point with band energies, 2 runs (20 atoms, 200 k-points, spin-polarised): 1.7 min (bands at 22 k-points) and 2.5 min (bands at 18 k-points) on 4 vCPUs (Intel Xeon Platinum 8488C).", "The learned potential PET-OMat, first guess at the structure, which DFT may not use (20 atoms): 8 s on 4 vCPUs (Intel Xeon).", "The learned potential PET-OMat, relaxations of the shaken end members, with the choice of their supercell (80 atoms): 21 s on 4 vCPUs (Intel Xeon).", "icet and the learned potential PET-OMat, search for a special quasirandom structure, and its relaxation to start DFT from (80 atoms): 27 s on 4 vCPUs (Intel Xeon).", "HSE06 single point with band energies (80 atoms, 8 k-points, bands at 1 k-point, spin-polarised): 4.8 min on 32 vCPUs (AMD EPYC).", "Together these used 11 vCPU-hours.", "Its runs, timed or not, include those on its pure end members."]}}